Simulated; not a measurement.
{"formula": "YRuAsO", "space_group": "P4/nmm", "property": "relaxed structure and formation energy", "method": {"name": "r²SCAN", "program": "dft", "known_error": "On compounds other than oxides and halides in our tests, it missed measured formation enthalpies by 0.06 eV per atom and volumes by 1.6% on average. Its competing phases and elements may have used any of our builds. Put on one zero, their energies agreed within 0.13 meV per atom in nine of ten, but about one magnetic run in fifty ended in another state."}, "notes": ["A learned potential took the relaxation's first steps, and DFT finished it. No distortion of lower symmetry was looked for, except any that an order of spins or orbitals brings, so the crystal may be unstable against one.", "The hull is built from a list of measured and predicted phases of these elements, in the same method. Most of those were relaxed by a learned potential and then loosely by DFT, which in a few left the potential's cell as it was.", "In our tests the cohesive energies of 22 transition metals missed by 0.4 eV per atom on average, and a compound carries its elements' errors in proportion.", "The states at the Fermi level are averaged over about 0.1 eV.", "Our list of phases has no other structure of this formula, so none was compared."], "values": {"formation_energy_eV_per_atom": -2.059, "energy_above_hull_meV_per_atom": 0, "cohesive_energy_eV_per_atom": 6.09, "band_gap_eV": 0.0, "states_at_fermi_level_per_eV_per_atom": 0.23, "unenhanced_sommerfeld_coefficient_mJ_per_K2_per_mol_of_atoms": 0.55, "density_g_per_cm3": 7.14, "volume_Å3_per_atom": 16.34, "magnetic_order": "none", "dimensions_of_bonding": 3, "is_polar": false, "nearest_neighbours_Å": {"Y–O": 2.26, "Ru–As": 2.41}, "neighbours": {"Y": "4 O at 2.26 Å and 4 As at 3.30 Å [1 more As at 3.75 Å]", "Ru": "4 As at 2.41 Å and 4 Ru at 2.84 Å [RuAs₄ tetrahedron]", "As": "4 Ru at 2.41 Å and 4 Y at 3.30 Å", "O": "4 Y at 2.26 Å"}, "shortest_distances_of_other_pairs_Å": {"Y–Y": 3.52, "Y–Ru": 3.61}, "lowest_mixture_of_other_formulas": [{"formula": "Y2O3", "space_group": "Ia-3", "share_of_atoms": 0.417, "formation_energy_eV_per_atom": -3.871, "structure_is_from": "the Materials Project"}, {"formula": "RuAs2", "space_group": "Pnnm", "share_of_atoms": 0.25, "formation_energy_eV_per_atom": -0.451, "structure_is_from": "the Materials Project"}, {"formula": "YAs", "space_group": "Fm-3m", "share_of_atoms": 0.167, "formation_energy_eV_per_atom": -1.816, "structure_is_from": "the Materials Project"}, {"formula": "Ru", "share_of_atoms": 0.167}], "energy_above_that_mixture_meV_per_atom": -31}, "structure": {"origin_choice": 2, "cell": {"a": 4.022, "c": 8.077}, "sites": [["Y", "2c", 0.25, 0.25, 0.3713], ["Ru", "2a", 0.75, 0.25, 0], ["As", "2c", 0.25, 0.25, 0.8352], ["O", "2b", 0.75, 0.25, 0.5]], "relaxed_in": "r²SCAN", "before_relaxation": {"source": "a calculated one, made by putting other elements into a structure from the Materials Project or the Crystallography Open Database and relaxing it with the learned potential PET-OMat", "space_group": "P4/nmm", "origin_choice": 2, "cell": {"a": 4.07, "c": 7.977}, "sites": [["Y", "2c", 0.25, 0.25, 0.3716], ["Ru", "2a", 0.75, 0.25, 0], ["As", "2c", 0.25, 0.25, 0.8341], ["O", "2b", 0.75, 0.25, 0.5]]}}, "notes_on_the_results": {"notes": ["Through its 4 As and 4 O, Y shares faces with 4 Y, edges with 4 Y and 4 Ru, and corners with 4 Y and 8 Ru. Through its 4 As, Ru shares edges with 4 Y and 4 Ru, and corners with 8 Y and 4 Ru (Ru–As–Ru 113°).", "The formation energy is relative to hcp Y (ferromagnetic in r²SCAN, unlike the real metal; the moments lower that metal by about 40 meV per Y atom), hcp Ru, black As (not its usual form) and O₂ molecules.", "The relaxed crystal is itself among the listed phases, one built by analogy with a form of SmRuAsO.", "No lower state came from starting with parallel spins.", "Its electrons could fill whole bands, but these overlap the next by at least 0.76 eV."]}, "run_times": {"relaxation_and_ground_state": ["r²SCAN single point, 5 runs (8 atoms): from 4 s (216 k-points, light settings) to 16 s (216 k-points, spin-polarised, light settings) on 4 vCPUs, summing to 44 s.", "r²SCAN relaxation, 2 runs (8 atoms): 16 s (294 k-points, 5 steps) and 27 s (648 k-points, 6 steps) on 4 vCPUs (Intel Xeon 6975P-C).", "r²SCAN single point with band energies (8 atoms, 384 k-points, bands at 160 k-points): 22 s on 4 vCPUs (Intel Xeon Platinum 8375C).", "Together these used 7.3 vCPU-minutes."]}}